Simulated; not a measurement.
{"material": "amorphous SiO₂/largely crystalline HfO₂ with an oxide layer of 50% Cs and 50% Sc", "family": "dipole layers between amorphous silica and largely crystalline hafnia", "design": {"dopant": "Cs", "codopant": "Sc", "share": 50}, "added_cations_1e14_per_cm2": {"Cs": 3.63, "Sc": 3.63}, "method": "Learned potentials made this structure. NEP89 quenched the two films, and PET-MAD relaxed them, and then, with every mass set to 25 u, melted the middle of the stack at 5000 K, held it at 3200 K for 4.5 ps, cooled it to 1400 K in 9 ps and then to 100 K, and relaxed it. r²SCAN at 500 eV (PAW, Γ point, dipole correction) then relaxed it for up to 12 steps, towards 0.12 eV/Å. Atoms tagged 0 stayed where the potentials put them, and those tagged 2 moved as one body. The undoped stacks' and crystalline oxides' values were calculated beforehand in the DFT code, with the same PAW files. A threshold shift is the vacuum step of a blank, which is the same stack with a layer of HfO₂, less this stack's.", "check_against_measurements": "This method missed its check: for six elements, differences between mean shifts were 0.32 V off, where 0.25 was allowed and predicting no change gives 0.44. That supports a large change's direction, and not its size. The other quantities are unchecked. No measured shift was compared for Cs. Measured with Sc alone, in other stacks: −0.05 V for a whole film of its oxide, with fixed charge taken out (Adachi et al., ECS Transactions 11(4), 157, 2007).", "limits": "There is no silicon channel, gate metal or fixed charge, and the layer was put at the interface by hand. The potentials have no explicit long-range electrostatics. PET-MAD's energies favour large dipoles more than r²SCAN's do, so it probably exaggerates differences between layers. The slab's free faces can set its gap. The melt's height is fixed by an assumed volume for each oxide, which the added thickness mostly repeats.", "note": "This is one small glass. Its step scatters from glass to glass by 0.6 to 1.2 V, depending on the layer, so only the mean of many is a prediction. A state's shares are as the DFT code divides it among the atoms, and another division would give other shares.", "zero_of_the_shifts": "The blank only adds HfO₂ to HfO₂, which should shift nothing, yet its vacuum step lies 0.26 ± 0.05 V from that of the stack with no layer, for an unknown cause. So the zero of these shifts is unsure by about that much, and those from the blank were mostly more negative than the measured ones.", "threshold_shift_of_all_cells_V": {"mean": -1.004, "standard_error": 0.094, "cells": 127, "mean_from_the_stack_with_no_layer": -0.738}, "r2SCAN": {"vacuum_step_hafnia_less_silica_eV": -0.928, "slab_gap_eV": 3.733, "highest_filled_state_shares": {"O": 0.9, "Si": 0.0, "Hf": 0.06, "Cs": 0.04, "Sc": 0.0}, "lowest_empty_state_shares": {"O": 0.37, "Si": 0.0, "Hf": 0.63, "Cs": 0.0, "Sc": 0.0}, "threshold_shift_V": -0.746, "largest_force_left_eV_per_angstrom": 0.114, "dopants": {"Cs": {"effective_coordination_number": 6.99, "oxygen_bond_angstrom": 3.175, "share_of_its_oxygens_on_Si": 0.62, "share_of_its_oxygens_on_Hf": 0.42}, "Sc": {"effective_coordination_number": 4.29, "oxygen_bond_angstrom": 2.038, "share_of_its_oxygens_on_Si": 0.44, "share_of_its_oxygens_on_Hf": 0.56}}, "Si_O_Si_bridges": 45, "oxygens_on_one_Si": 7, "O_O_bonds": 0}, "structure_from_the_learned_potentials": {"cell_angstrom": [10.5, 10.5, 30.0], "elements": "O O O Si O O O Si Si Si O O O O Si O O O O O O O O O O Si Si O O O Si Si O Si O O Si O O O Si Si Si O Si O O Si O O O O O O O O Si O Si O O Si Si O Si O Si Si O Si O O O Hf O O Hf O O Hf O O O Hf O O Hf Hf Hf O O Hf Hf O O O Hf Hf O O O O O O O Hf O Hf Hf Hf O O O O O O O Hf O O Hf O O Hf O Hf O O O Hf Hf O Hf O O O O O O O O Hf Hf O Cs O O Cs O Sc Sc O Cs O Sc Cs O O O Sc", "tags": "1001110110101101100000101001101011100010000010100111001000101100001101112212211111121222211122112122221221111212122211112211211111112121122221211111111111111111", "positions_angstrom": [[8.868, 0.511, 13.065], [8.244, 7.063, 5.402], [1.873, 1.411, 7.221], [0.995, 2.708, 12.339], [1.446, 4.235, 12.544], [2.838, 6.299, 10.177], [1.326, 9.439, 7.49], [7.101, 6.022, 11.392], [9.922, 2.548, 9.856], [7.905, 9.722, 8.697], [7.218, 2.683, 12.506], [9.821, 8.393, 6.68], [8.437, 5.913, 12.305], [1.969, 1.812, 13.232], [4.308, 3.884, 6.61], [3.636, 0.52, 11.858], [5.549, 3.113, 10.422], [9.495, 9.501, 9.027], [7.973, 9.884, 5.487], [5.726, 4.216, 5.887], [7.394, 2.097, 5.754], [3.8, 10.243, 7.715], [9.869, 2.904, 12.737], [7.485, 3.846, 7.804], [7.456, 5.695, 9.791], [7.238, 3.66, 6.191], [0.405, 1.994, 6.97], [0.798, 2.421, 10.729], [6.038, 4.978, 12.076], [1.698, 5.361, 7.957], [3.429, 7.445, 13.406], [2.68, 9.256, 8.338], [3.111, 3.983, 10.709], [3.376, 9.567, 11.186], [8.771, 1.755, 10.634], [7.784, 0.582, 7.817], [1.443, 4.853, 6.427], [3.001, 4.612, 5.916], [4.596, 2.743, 12.923], [8.394, 4.509, 5.412], [8.338, 4.94, 8.662], [3.43, 1.327, 7.611], [1.965, 6.646, 8.896], [0.536, 7.417, 8.953], [6.214, 9.098, 11.272], [4.382, 4.26, 8.214], [9.447, 4.161, 9.744], [0.031, 8.687, 8.083], [7.431, 8.528, 7.659], [2.351, 9.66, 9.914], [4.754, 9.04, 10.564], [6.205, 9.898, 12.643], [0.649, 3.451, 6.334], [0.347, 5.81, 5.623], [7.178, 9.742, 10.109], [4.195, 2.248, 6.523], [9.213, 5.822, 5.938], [9.158, 5.789, 7.565], [5.825, 3.35, 11.997], [9.852, 1.128, 6.09], [3.3, 5.991, 12.676], [3.598, 1.444, 13.178], [8.248, 0.815, 6.263], [3.086, 7.684, 8.278], [8.273, 8.459, 6.244], [10.147, 2.132, 8.366], [2.377, 5.367, 11.467], [4.157, 3.396, 9.611], [3.798, 1.894, 9.083], [8.576, 1.803, 12.282], [4.919, 7.795, 13.905], [6.656, 7.544, 11.436], [9.152, 1.03, 22.322], [5.229, 9.867, 23.023], [4.722, 1.143, 18.077], [3.955, 2.724, 24.22], [5.428, 6.187, 22.71], [10.108, 7.863, 18.707], [9.51, 7.904, 21.977], [3.831, 4.192, 20.145], [10.338, 4.371, 18.518], [1.82, 6.575, 20.911], [6.925, 9.551, 15.862], [2.848, 7.75, 23.967], [1.639, 9.563, 16.705], [1.06, 4.4, 22.527], [5.322, 2.654, 22.68], [7.782, 0.987, 23.858], [0.391, 6.396, 22.51], [4.709, 6.16, 20.474], [6.851, 8.128, 18.839], [6.271, 2.561, 18.245], [2.608, 4.403, 23.83], [3.409, 9.705, 24.415], [8.966, 3.912, 22.085], [7.186, 7.034, 21.618], [10.49, 2.598, 22.787], [3.873, 0.953, 20.072], [6.028, 8.136, 23.512], [6.877, 5.975, 24.208], [3.815, 4.307, 22.185], [6.343, 4.373, 22.303], [10.262, 2.503, 20.451], [8.742, 9.508, 23.821], [1.154, 8.345, 23.057], [0.982, 6.112, 18.882], [9.92, 6.011, 20.567], [2.925, 7.743, 16.671], [9.026, 4.275, 20.044], [8.003, 7.609, 23.382], [2.396, 7.98, 18.759], [9.151, 2.657, 24.34], [2.565, 2.483, 20.238], [1.477, 2.733, 24.392], [1.579, 6.158, 24.271], [1.132, 0.741, 22.852], [4.439, 9.604, 20.654], [8.524, 7.581, 20.059], [7.328, 0.651, 18.464], [4.632, 6.774, 17.28], [10.24, 9.837, 22.259], [3.882, 7.777, 22.309], [1.183, 9.522, 20.665], [3.067, 0.568, 16.804], [6.166, 0.044, 24.598], [5.786, 6.319, 18.827], [5.107, 2.52, 20.517], [1.994, 2.214, 16.975], [8.942, 9.693, 20.49], [2.792, 8.314, 20.66], [8.785, 1.064, 19.823], [7.704, 2.831, 19.666], [7.914, 4.301, 23.706], [4.341, 9.406, 16.567], [6.446, 0.926, 22.294], [6.888, 3.122, 16.6], [2.353, 4.622, 18.924], [6.676, 2.74, 24.188], [9.307, 6.033, 23.718], [3.832, 0.928, 22.344], [4.033, 6.015, 24.229], [0.766, 9.558, 18.578], [2.708, 1.123, 23.991], [5.214, 4.321, 18.62], [10.14, 8.767, 12.015], [0.84, 6.134, 11.368], [10.234, 0.776, 18.478], [3.465, 4.351, 15.575], [7.732, 5.716, 19.184], [5.512, 9.585, 14.524], [1.184, 2.761, 18.762], [1.482, 6.398, 17.004], [7.636, 5.911, 15.536], [2.485, 0.24, 18.781], [6.192, 9.665, 17.617], [9.089, 1.301, 15.775], [2.818, 8.591, 12.358], [2.523, 7.454, 14.734], [3.943, 0.751, 14.608], [9.992, 4.935, 11.768]]}, "structure_after_r2SCAN": {"cell_angstrom": [10.5, 10.5, 30.0], "elements": "O O O Si O O O Si Si Si O O O O Si O O O O O O O O O O Si Si O O O Si Si O Si O O Si O O O Si Si Si O Si O O Si O O O O O O O O Si O Si O O Si Si O Si O Si Si O Si O O O Hf O O Hf O O Hf O O O Hf O O Hf Hf Hf O O Hf Hf O O O Hf Hf O O O O O O O Hf O Hf Hf Hf O O O O O O O Hf O O Hf O O Hf O Hf O O O Hf Hf O Hf O O O O O O O O Hf Hf O Cs O O Cs O Sc Sc O Cs O Sc Cs O O O Sc", "tags": "1001110110101101100000101001101011100010000010100111001000101100001101112212211111121222211122112122221221111212122211112211211111112121122221211111111111111111", "positions_angstrom": [[8.833, 0.485, 12.944], [8.244, 7.063, 5.402], [1.873, 1.411, 7.221], [0.904, 2.703, 12.318], [1.379, 4.221, 12.508], [2.853, 6.275, 10.158], [1.326, 9.439, 7.49], [7.059, 6.042, 11.355], [9.872, 2.555, 9.838], [7.905, 9.722, 8.697], [7.145, 2.649, 12.509], [9.821, 8.393, 6.68], [8.402, 5.976, 12.258], [1.886, 1.802, 13.19], [4.308, 3.884, 6.61], [3.572, 0.556, 11.792], [5.528, 3.138, 10.41], [9.495, 9.501, 9.027], [7.973, 9.884, 5.487], [5.726, 4.216, 5.887], [7.394, 2.097, 5.754], [3.8, 10.243, 7.715], [9.778, 2.916, 12.698], [7.485, 3.846, 7.804], [7.433, 5.7, 9.767], [7.238, 3.66, 6.191], [0.405, 1.994, 6.97], [0.727, 2.377, 10.724], [6.029, 4.977, 12.069], [1.698, 5.361, 7.957], [3.345, 7.388, 13.303], [2.68, 9.256, 8.338], [3.044, 3.94, 10.662], [3.376, 9.601, 11.114], [8.673, 1.804, 10.574], [7.784, 0.582, 7.817], [1.443, 4.853, 6.427], [3.001, 4.612, 5.916], [4.519, 2.77, 12.881], [8.394, 4.509, 5.412], [8.338, 4.94, 8.662], [3.43, 1.327, 7.611], [1.965, 6.646, 8.896], [0.536, 7.417, 8.953], [6.166, 9.108, 11.224], [4.382, 4.26, 8.214], [9.437, 4.174, 9.736], [0.031, 8.687, 8.083], [7.431, 8.528, 7.659], [2.31, 9.685, 9.888], [4.743, 9.127, 10.436], [6.077, 9.874, 12.608], [0.649, 3.451, 6.334], [0.347, 5.81, 5.623], [7.193, 9.74, 10.117], [4.195, 2.248, 6.523], [9.213, 5.822, 5.938], [9.158, 5.789, 7.565], [5.778, 3.356, 11.987], [9.852, 1.128, 6.09], [3.274, 5.918, 12.616], [3.519, 1.472, 13.108], [8.248, 0.815, 6.263], [3.086, 7.684, 8.278], [8.273, 8.459, 6.244], [10.147, 2.132, 8.366], [2.341, 5.319, 11.41], [4.139, 3.394, 9.596], [3.798, 1.894, 9.083], [8.506, 1.798, 12.216], [4.796, 7.69, 13.912], [6.53, 7.534, 11.391], [8.794, 0.975, 22.038], [4.871, 9.811, 22.739], [4.361, 1.103, 17.846], [3.597, 2.669, 23.936], [5.07, 6.132, 22.426], [9.766, 7.813, 18.433], [9.154, 7.852, 21.696], [3.458, 4.148, 19.87], [9.982, 4.314, 18.227], [1.464, 6.515, 20.615], [6.663, 9.514, 15.794], [2.49, 7.694, 23.683], [1.31, 9.514, 16.434], [0.702, 4.345, 22.243], [4.964, 2.598, 22.396], [7.424, 0.932, 23.574], [0.033, 6.341, 22.226], [4.34, 6.113, 20.199], [6.48, 8.076, 18.663], [5.91, 2.512, 18.005], [2.25, 4.348, 23.546], [3.051, 9.649, 24.131], [8.605, 3.854, 21.805], [6.834, 6.958, 21.338], [10.132, 2.543, 22.503], [3.506, 0.904, 19.819], [5.67, 8.08, 23.228], [6.519, 5.919, 23.923], [3.457, 4.252, 21.9], [5.985, 4.317, 22.019], [9.914, 2.47, 20.182], [8.384, 9.453, 23.536], [0.796, 8.289, 22.773], [0.624, 6.054, 18.586], [9.573, 5.958, 20.293], [2.602, 7.708, 16.436], [8.676, 4.237, 19.766], [7.645, 7.553, 23.098], [2.044, 7.94, 18.48], [8.793, 2.602, 24.056], [2.204, 2.437, 19.964], [1.119, 2.678, 24.108], [1.221, 6.103, 23.987], [0.774, 0.686, 22.568], [4.086, 9.545, 20.358], [8.182, 7.534, 19.791], [6.952, 0.618, 18.269], [4.296, 6.74, 17.056], [9.882, 9.782, 21.974], [3.524, 7.722, 22.024], [0.814, 9.452, 20.383], [2.738, 0.516, 16.572], [5.808, -0.011, 24.314], [5.453, 6.254, 18.583], [4.744, 2.473, 20.24], [1.643, 2.143, 16.711], [8.577, 9.643, 20.219], [2.436, 8.251, 20.379], [8.432, 1.026, 19.588], [7.355, 2.801, 19.398], [7.556, 4.245, 23.421], [4.027, 9.353, 16.363], [6.088, 0.87, 22.009], [6.476, 3.062, 16.335], [1.993, 4.562, 18.63], [6.318, 2.684, 23.904], [8.949, 5.978, 23.434], [3.474, 0.872, 22.06], [3.675, 5.96, 23.945], [0.41, 9.511, 18.3], [2.35, 1.068, 23.707], [4.849, 4.272, 18.361], [10.226, 8.722, 12.274], [0.819, 6.092, 11.277], [9.878, 0.728, 18.235], [3.118, 4.312, 15.466], [7.402, 5.668, 18.892], [5.291, 9.55, 14.461], [0.822, 2.71, 18.498], [1.151, 6.351, 16.717], [7.057, 5.841, 15.201], [2.132, 0.169, 18.526], [5.814, 9.616, 17.503], [8.725, 1.338, 15.629], [2.862, 8.57, 12.245], [2.256, 7.441, 14.485], [3.82, 0.755, 14.524], [9.944, 4.955, 11.765]]}, "run_times": ["melt and quench of 2 cells with the learned potential PET-MAD, 64 runs (160 atoms): 2,066 to 4,854 s each on 4 vCPUs (AMD EPYC, Intel Xeon).", "r²SCAN relaxation, 127 runs (160 atoms): 124 to 1,353 s each on 16 vCPUs (AMD EPYC, Intel Xeon).", "HSE06 single point, 4 runs (160 atoms): 469 to 1,361 s each on 16 vCPUs (AMD EPYC, Intel Xeon)."]}